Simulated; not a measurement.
{"formula": "TiRu3Al2", "space_group": "P4/mmm", "property": "optical response and colour of a metal", "method": {"name": "r²SCAN", "program": "dft", "known_error": "In our tests on 21 metals, its reflectance near 633 nm missed the measured one by 4 percentage points in the median, but by 19 to 28 in copper, TiN and AuAl₂, and in an earlier test by 38 in VN."}, "notes": ["The spectrum is that of independent particles, without local fields or spin–orbit coupling. The free electrons' damping isn't calculated, but taken as 0.1 eV. The transitions between bands are smeared by 0.1 eV, and their lifetimes, which would smooth peaks and dips, are left out.", "A reflectance is a flat surface's at normal incidence, and the colour is that of its mirror reflection in daylight. They and ε are means over polarisations. The film is free-standing and has that mean ε, and the sunlight is AM1.5G. The sphere is far smaller than the wavelength, and a value for a range is a mean over photon energy.", "The lowest plasmon is taken as the first energy at which ε₁ rises through zero with an ε₂ under 2, or under 5 if that zero is sharp. The strongest peak of energy loss can lie far higher. Over 8 eV ε₁ often grazes zero, so the plasmon can be many eV wide, and another zero could have counted. Its energy hasn't been tested against measurement."], "structure": {"cell": {"a": 3.023, "c": 8.973}, "sites": [["Ti", "1a", 0, 0, 0], ["Ru", "1d", 0.5, 0.5, 0.5], ["Ru", "2h", 0.5, 0.5, 0.1691], ["Al", "2g", 0, 0, 0.3368]], "relaxed_in": "r²SCAN", "starting_structure": "a calculated one from the Alexandria database"}, "values": {"unscreened_plasma_energy_of_free_electrons_eV": 6.07, "least_unscreened_plasma_energy_over_polarisations_eV": 5.74, "polarisation_of_plasmon_and_onset": "none, as they are those of the mean ε", "lowest_plasmon_eV": 19.92, "interband_onset_eV": null, "reflectance_percent": {"450 nm": 50, "550 nm": 44, "633 nm": 38, "650 nm": 37}, "permittivity_at_633_nm": {"ε1": 11, "ε2": 11}, "interband_ε2": {"0.5 eV": 32, "0.75 eV": 17, "1 eV": 11, "1.25 eV": 6.8, "1.5 eV": 5.0, "2 eV": 11, "3 eV": 23, "5 eV": 9.2}, "colour_CIELAB": {"L*": 72, "a*": -2, "b*": -7, "C*": 7}, "sunlight_absorbed_by_an_opaque_piece_percent": 45, "daylight_through_a_10_nm_film_percent": 28, "width_of_hyperbolic_range_eV": 0.0, "absorption_of_a_small_sphere_in_water_um2_per_um3": {"400 to 700 nm": 8.8, "700 to 1350 nm": 10}, "mean_interband_ε2_from_800_to_2500_nm": 12}, "ground_state": {"method": "r²SCAN", "program": "dft", "energy_above_hull_meV_per_atom": 18, "magnetic_order": "none"}, "notes_on_the_results": {"notes": ["The free electrons' plasma energy is 6.07 eV (6.2 across c and 5.7 along c). The mean ε₁ first rises through zero at 1.51 eV, but with an ε₂ of 6.1 that is too damped to count as a plasmon. The lowest zero that is sharp, or has little loss, is the plasmon at 19.92 eV.", "Up to 8 eV, the mean ε₂ of the transitions between bands has a local peak of 24 at 3.0 eV. It is already over 1 at 0.3 eV, the lowest energy that is looked at, so no onset is given. A clear window, in which it stays under 1 just above the plasmon, is looked for only where the plasmon lies under 5 eV.", "At 633 nm, depending on the polarisation, it reflects 41% across c and 33% along c, a contrast of 8 points.", "Between 0.5 and 5 eV, a small sphere of it in water absorbs with its most prominent peak at 1.40 eV, where its cross-section for each volume is 22 μm² per μm³ and ε is −2.8 + 5.4i for the polarisation that absorbs most. By 5 eV that cross-section has risen further, to 59. The sphere's plasmon needs ε₁ near −3.5 and a small ε₂.", "From 3.66 eV to 4.19 eV, ε₁ is negative for one polarisation and positive for another, and that is the widest of several such stretches. But to count as hyperbolic it has to be larger in size than ε₂ in both, and no such range is 0.05 eV wide. Within that stretch it comes nearest at 3.80 eV, where ε is −2.8 + 20i across c and 2.1 + 16i along c."]}, "run_times": {"this_property": ["r²SCAN single point with independent-particle optics (6 atoms, 726 k-points, 363-point k-mesh for the optics, 81 bands, k·p interpolation between the k-points): 43 s on 4 vCPUs (AMD EPYC)."]}}